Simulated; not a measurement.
{"title": "SOCl₂ breaking its S–Cl bond, on bare Si₀.₅Ge₀.₅(100), with buckled dimers (p(2×2))", "sort": "an etchant's dissociation", "process": "chemical etching, by neutral molecules or atoms in a vacuum, with no ions, light or solvent", "equation": "the surface + SOCl₂(g) → Cl (on 1 Si) + SOCl (on 1 Ge)", "notation": "A star marks an atom that is bound to the rest of the solid, a dot a dangling bond, and (g) one molecule or atom in the gas.", "surface": "bare Si₀.₅Ge₀.₅(100), with buckled dimers (p(2×2)).", "molecules": ["SOCl₂, thionyl chloride"], "series": [{"series": "A molecule breaks one of its bonds on a bare surface (the surface: bare Si₀.₅Ge₀.₅(100), with buckled dimers (p(2×2)))", "what_changes": "the etchant", "here": "SOCl₂"}, {"series": "A molecule breaks one of its bonds on a bare surface (the etchant: SOCl₂)", "what_changes": "the surface and its site", "here": "bare Si₀.₅Ge₀.₅(100), with buckled dimers (p(2×2))"}], "method": {"slab": "The slab was cut from the bulk crystal, with 7 atomic layers and an H-capped back. The lowest 2 layers and their H are held. For this record DFT relaxed all but the 32 held atoms of the slab's 72 (Ge₂₈Si₂₈H₁₆), in a periodic cell of 11.07 by 11.07 Å at 90° (1.22 nm²) that is 27.5 Å high. The cell's sides and the held atoms' places were set beforehand, with our DFT code, another plane-wave PAW code.", "dft": "Plane-wave PAW DFT in VASP 6.6.1, with a cutoff of 500 eV, a 2×2 mesh of k-points shifted from Γ by 0.5 and 0.5 of a step, Gaussian smearing of 0.01 eV and a dipole correction. Each gas is one molecule in a box, at the same cutoff. The PAW datasets are VASP's Cl_h, Ge_GW, Ge_d, H_GW, O_GW_new, S_h and Si, whose projectors are applied in real space on slabs. Of an element's two, the one with the d shell as valence is for its atoms in the bonds that the search named, those that leave, those bound to N, O or F before the step, and a gas's. Structures were converged on r²SCAN+rVV10's own forces, to 0.03 eV/Å unless a doubt says otherwise, by our optimiser, in which a learned potential only chooses the next point. Each energy is then a single point from a fresh start, with its total moment held at a whole number. Where a closed shell on a slab had orbitals that polarise easily, or a narrow gap, a start with opposed moments was tried too, and a triplet if that won, if the gap was narrow or, in r²SCAN+rVV10, if one atom had filled and empty levels close together. A molecule with a small gap was tried at other total moments. Other methods began from r²SCAN+rVV10's moments, and on a slab kept an open shell's total. The lowest state is given, and that search can miss a lower one. The values in HSE06-D3(BJ), rev-vdW-DF2 and RPBE are such single points on r²SCAN+rVV10's structures, and not those methods' own minima or saddles. RPBE has no dispersion term, so can put a state that dispersion binds, as it does a large adsorbed molecule, far too high. Short launches in RPBE start each run, seed its spins, and print the charges of r²SCAN+rVV10's orbitals, which they then hold still. Their energies and forces, of which VASP can warn, aren't used. HSE06's exact exchange is on VASP's coarser grid (PRECFOCK = Fast), which by an estimate puts about 1% of such cases off by 0.02 to 0.05 eV, or over 10% of a small value.", "search": "Paths were searched with the potential PET-MAD (PET-MAD-S 1.6, learned from r²SCAN without spin), with D3(BJ) added. From 16 choices of reacting atoms it relaxed 106 poses with the bonds half made, tried to climb from 22 of them to saddles, and drove the bonds from 10 other starts, and found 8 paths, repeats included. The choices were of these sorts: with only Cl drawn to Ge; with only Cl drawn to Si; with Cl drawn to Si and S to Ge; with Cl drawn to Ge and S to Si; with Cl drawn to Ge and S to Ge. One of the lowest paths was then tried in DFT. A lower path, or another reaction altogether, may exist. Any barrier between the gas and the path's start wasn't searched for in DFT. Beside those counts, a second search from 40 new starts, with another learned potential, offered DFT no further path. The lowest product was sought from poses of the whole gas, and then by 212 relaxations in another learned potential, with the fragments set down at random sites or as in like cases' products. DFT relaxed 4 of the forms that those searches gave. The times that are listed leave out those searches' runs on the potentials.", "zero_point_terms": "They are harmonic, from the vibrations of 8 atoms at and around the reacting bonds, with all the others held. DFT's are from central differences of 0.03 Å, which soften the turning of an X–H, so that a free H₂'s or HF's reads up to about 200i cm⁻¹. "}, "known_errors": ["This sort of step hasn't been checked against measurements. Where 17 saddles from the same search were set against experiments, mostly for small molecules on silicon and metals, r²SCAN+rVV10's energy from the gas was off by 0.38 eV on average (70% of their mean size), and too low in 16. These checks, and any counts of repeated searches, are from calculations in our DFT code, another code. The quickest 26 of 28 steps that were searched afresh in both codes had the same sort of outcome, though in one a search found only a part of the path. Their r²SCAN+rVV10 barriers and other energies differed by a mean 0.018 eV (under 2%), and by at most 0.05 eV but for two reaction energies (0.13 and 0.28 eV), whose searches probably found different products. The other 2 weren't compared.", "In a random 44 steps with a whole barrier, a harder search from another seed moved that by a mean 0.04 eV (3%), and lowered no highest saddle by over 0.05 eV, but in two it found only a barrier 0.3 or 0.5 eV (5 or 48%) higher. Of eight with a partial or stray path, it lowered one by 1.05 eV (75% of those barriers' mean). Of 11 with no barrier, it gave a saddle in one. ", "Energies are electronic ones, extrapolated to no smearing, with no zero-point, thermal or entropy terms and no spin–orbit coupling. They hold for this slab and coverage, and the slab's size wasn't varied for this case."], "doubts": ["The alloy is one random arrangement, with each layer half Ge and every dimer Si–Ge, whereas Ge gathers at a real face."], "reacting_bonds": {"mechanism_searched": "One S–Cl bond parts. The halves were drawn towards open atoms of the surface, but are free to end anywhere, or to part further.", "site_and_mechanism": "with only Cl drawn to Ge", "bonds_to_break": ["Cl75–S73"], "pairs_that_the_search_drew_together": ["Ge50–Cl75"]}, "outcome": "No barrier was found along this path. DFT followed it downhill to the reacted state. It starts 0.20 eV below the reactants apart, with the gas's nearest atom 4.0 Å from one of the surface's. The gas can also stay whole, as the adsorbed complex, and the barrier from that is unknown. The lowest product found with no other bond of the gas parted is Cl (on 1 Si) + SOCl (on 1 Ge and 1 Si).", "values": [{"quantity": "barrier from the path's start to its end", "definition": "No saddle was found, in r²SCAN+rVV10. The other methods didn't test that.", "eV": {"r²SCAN+rVV10": 0.0}}, {"quantity": "adsorption energy", "definition": "The energy of the adsorbed complex less that of the reactants apart. It's negative where the gas binds, before any of its bonds parts. In that state it already has chemical bonds to the surface (Ge54–S73 at 2.66 Å and Si55–O74 at 1.78 Å). Only places near the reacting sites were searched.", "eV": {"r²SCAN+rVV10": -1.15, "HSE06-D3(BJ)": -1.16, "rev-vdW-DF2": -1.0, "RPBE": -0.22}, "agreement": "The slab's 3 methods with dispersion agree on the sign, and span 0.16 eV, or 14% of r²SCAN+rVV10's value. RPBE, without dispersion, has the same sign as r²SCAN+rVV10.", "zero_point_term_to_add_eV": {"r²SCAN+rVV10": 0.02}}, {"quantity": "reaction energy", "definition": "The energy of the path's end less that of the reactants apart. It's negative where the step releases energy. The product is the minimum in which this path ends, and may not be the lowest.", "eV": {"r²SCAN+rVV10": -3.1, "HSE06-D3(BJ)": -3.19, "rev-vdW-DF2": -2.8, "RPBE": -1.95}, "agreement": "The slab's 3 methods with dispersion agree on the sign, and span 0.39 eV, or 13% of r²SCAN+rVV10's value. RPBE, without dispersion, has the same sign as r²SCAN+rVV10.", "zero_point_term_to_add_eV": {"r²SCAN+rVV10": 0.02}}, {"quantity": "reaction energy to the lowest product found", "definition": "The energy of the same bond's splitting, to the lowest product of a separate search over sites and conformers, which a learned potential proposed and DFT relaxed. No path to that product was calculated. This case's series take this value. In it S73 is bonded to O74, Cl76 and Ge54; Cl75 is bonded to Si55.", "eV": {"r²SCAN+rVV10": -3.87, "HSE06-D3(BJ)": -3.99, "rev-vdW-DF2": -3.53, "RPBE": -2.52}, "agreement": "The slab's 3 methods with dispersion agree on the sign, and span 0.46 eV, or 12% of r²SCAN+rVV10's value. RPBE, without dispersion, has the same sign as r²SCAN+rVV10."}], "states": {"about": "All of these are r²SCAN+rVV10's, unless a key names another method. An atom's number is its place in the cell, and a bonded neighbour is any atom within about 1.3 times the sum of the covalent radii, which at a saddle can be a mere contact. Energies count from the surface before the step, with any arriving gas far away. A slab's gap and edges are those of the whole thin slab at its k-points, surface states and underside included, so they aren't the material's own. Those points omit Γ, so they can overstate even the slab's gap, and serve only to compare states. Where a molecule has no bound empty level, its LUMO is a state of its box. The dipole is the whole cell's, and is positive where its positive end is on top. Bader's charges are left out where their basins were doubtful, and on a slab with covalent bonds between like atoms, where their signs can mislead. Hirshfeld's are on another scale, and are usually several times smaller. ", "in_order": [{"state": "the surface before the step", "is": "a minimum", "bonded_neighbours_Å": {"Ge50": "Si53 2.45, Si47 2.47, Si42 2.50"}, "hirshfeld_charges_e": {"Ge50": -0.06}, "gap_eV": {"r²SCAN+rVV10": 0.57, "HSE06-D3(BJ)": 0.92}, "band_edges_from_the_vacuum_eV": {"r²SCAN+rVV10": {"highest_filled": -5.29, "lowest_empty": -4.72}, "HSE06-D3(BJ)": {"highest_filled": -5.43, "lowest_empty": -4.51}}, "dipole_e_Å": -0.2}, {"state": "the arriving gas", "is": "a molecule of SOCl₂", "lengths_Å": {"Cl75–S73": 2.09}, "bonded_neighbours_Å": {"S73": "O74 1.43, Cl76 2.09, Cl75 2.09", "Cl75": "S73 2.09"}, "hirshfeld_charges_e": {"S73": 0.39, "Cl75": -0.08}, "homo_lumo_gap_eV": {"r²SCAN+rVV10": 4.42, "HSE06-D3(BJ)": 5.37}}, {"state": "the adsorbed complex", "is": "a minimum off the path, the lowest that was found with the gas whole, which may lie at another site", "energy_eV": -1.15, "lengths_Å": {"Cl75–S73": 2.04, "O74–Si55": 1.78, "S73–Ge54": 2.66}, "bonded_neighbours_Å": {"Ge54": "Si43 2.41, Si55 2.41, Ge46 2.44, S73 2.66", "Si55": "O74 1.78, Si47 2.35, Si48 2.35, Ge54 2.41", "S73": "O74 1.57, Cl75 2.04, Cl76 2.34, Ge54 2.66", "O74": "S73 1.57, Si55 1.78", "Cl75": "S73 2.04"}, "hirshfeld_charges_e": {"Ge54": -0.03, "Si55": 0.12, "S73": 0.34, "O74": -0.19, "Cl75": 0.01}, "gap_eV": {"r²SCAN+rVV10": 0.69, "HSE06-D3(BJ)": 1.05}, "dipole_e_Å": -0.71, "other_bonds_since_the_reactants": "Ge54–S73 and Si55–O74 formed"}, {"state": "the path's start", "is": "no minimum, but the point from which DFT's free relaxation began, as the potential's search placed it", "energy_eV": -0.2, "lengths_Å": {"Cl75–S73": 2.1, "Ge50–Cl75": 5.87}}, {"state": "the path's end", "is": "a minimum", "energy_eV": -3.1, "lengths_Å": {"Cl75–S73": 4.19, "Ge50–Cl75": 4.29}, "bonded_neighbours_Å": {"Ge50": "S73 2.38, Si47 2.38, Si42 2.41, Si53 2.43", "S73": "O74 1.47, Cl76 2.16, Ge50 2.38", "Cl75": "Si49 2.09"}, "hirshfeld_charges_e": {"Ge50": 0.03, "S73": 0.28, "Cl75": -0.13}, "gap_eV": {"r²SCAN+rVV10": 0.65, "HSE06-D3(BJ)": 0.96}, "dipole_e_Å": -0.42, "other_bonds_since_the_reactants": "Si49–Cl75 and Ge50–S73 formed"}]}, "structures": {"about": "Positions in Å of the reacting groups and the atoms that hold them, with the vacuum along +z. The minima and saddles are r²SCAN+rVV10's. The slab is periodic in its plane, so two bonded atoms may be printed a cell apart.", "the path's start": "Si42 7.01 6.90 13.89; Si47 9.64 9.52 14.00; Si49 6.18 4.86 14.67; Ge50 8.67 7.83 15.51; Si53 10.39 6.30 14.67; S73 6.81 6.50 18.77; O74 7.90 5.84 19.42; Cl75 5.03 5.78 19.64; Cl76 6.73 8.46 19.49", "the path's end": "Si42 6.91 6.82 13.82; Si47 9.76 9.69 13.85; Si49 6.10 5.05 15.14; Ge50 8.80 7.80 14.95; Si53 10.58 6.17 14.64; S73 8.68 8.67 17.16; O74 9.89 9.49 17.27; Cl75 5.56 5.87 16.98; Cl76 7.03 9.93 16.59"}, "run_times": ["search for the step's paths with the learned potential PET-MAD and D3(BJ) (76 atoms): 1,019 s on 16 vCPUs (Intel Xeon).", "starts for a second search with the learned potential PET-MAD and D3(BJ) (76 atoms): 354 s on 8 vCPUs (AMD EPYC).", "searches for saddles and their ends with a learned potential, and not DFT (76 atoms): 64 s on one shared H100.", "r²SCAN+rVV10 relaxation in VASP, with the learned potential PET-MAD choosing the steps, 7 runs (72 to 76 atoms): 317 to 1,683 s each on 32 vCPUs (AMD EPYC, Intel Xeon).", "r²SCAN+rVV10 single point in VASP, after a rough start in RPBE, 9 runs (72 to 76 atoms): 1,063 to 2,483 s each on 32 vCPUs (AMD EPYC, Intel Xeon).", "r²SCAN+rVV10 relaxation of a molecule in VASP, with the learned potential PET-MAD choosing the steps (4 atoms): 264 s on 8 vCPUs (Intel Xeon).", "r²SCAN+rVV10 single point of a molecule in VASP, after a rough start in RPBE (4 atoms): 111 s on 8 vCPUs (AMD EPYC).", "r²SCAN+rVV10 search for saddles and their ends in VASP, with the learned potential PET-MAD choosing the steps (76 atoms): 10,483 s on 32 vCPUs (AMD EPYC).", "rev-vdW-DF2 single point in VASP, after a rough start in RPBE, 4 runs (72 to 76 atoms): 819 to 1,426 s each on 16 vCPUs (AMD EPYC).", "RPBE single point in VASP, after a rough start in RPBE, 4 runs (72 to 76 atoms): 474 to 544 s each on 16 vCPUs (AMD EPYC, Intel Xeon).", "HSE06-D3(BJ) single point in VASP, after a rough start in RPBE, 4 runs (72 to 76 atoms): 1,708 to 4,602 s each on 32 vCPUs (AMD EPYC, Intel Xeon).", "rev-vdW-DF2 single point of a molecule in VASP, after a rough start in RPBE (4 atoms): 52 s on 8 vCPUs (AMD EPYC).", "RPBE single point of a molecule in VASP, after a rough start in RPBE (4 atoms): 28 s on 8 vCPUs (AMD EPYC).", "HSE06-D3(BJ) single point of a molecule in VASP, after a rough start in RPBE (4 atoms): 40 s on 8 vCPUs (AMD EPYC).", "r²SCAN+rVV10 force constants by finite differences in VASP, 3 runs (72 to 76 atoms): 2,915 to 5,871 s each on 32 vCPUs (AMD EPYC, Intel Xeon).", "r²SCAN+rVV10 force constants by finite differences in VASP (4 atoms): 886 s on 8 vCPUs (AMD EPYC)."]}